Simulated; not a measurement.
{"formula": "Ba4SrMo3O12", "space_group": "Immm", "property": "magnetic ground state among collinear orders", "method": {"name": "r²SCAN+U (U = 2.7 eV on Mo)", "program": "dft", "known_error": "On oxides and halides with a U in our tests, it told rightly whether a magnet has a net moment or is an antiferromagnet in 158 of 184, missed measured ordered moments by 0.3 μB on average, and gave an order to 10 of 11 that really have none. Its competing phases and elements may have used any of our builds. Put on one zero, their energies agreed within 0.13 meV per atom in nine of ten, but about one magnetic run in fifty ended in another state."}, "notes": ["The moments are spins alone, and a site's is that within a sphere whose radius is about 0.4 of its atom's shortest bond. That holds only a third to three quarters of a 4d or 5d ion's spin.", "A label such as Mo2 counts that element's sites, in the structure's order.", "The gap in r²SCAN+U may be too narrow, but a U on Mo or W can also open a gap in a crystal that is really a metal.", "With a U, an order of the d orbitals can distort a crystal far more than it really does."], "caution": "Some of these results are doubtful; see the notes after them.", "structure": {"cell": {"a": 8.321, "b": 8.398, "c": 8.429}, "sites": [["Ba", "8k", 0.25, 0.25, 0.25], ["Sr", "2a", 0, 0, 0], ["Mo", "2b", 0, 0.5, 0.5], ["Mo", "2c", 0.5, 0.5, 0], ["Mo", "2d", 0.5, 0, 0.5], ["O", "4e", 0.2781, 0, 0], ["O", "4f", 0.248, 0.5, 0], ["O", "4g", 0, 0.2792, 0], ["O", "4h", 0, 0.2568, 0.5], ["O", "4i", 0, 0, 0.271], ["O", "4j", 0.5, 0, 0.2515]], "relaxed_in": "r²SCAN+U (U = 2.7 eV on Mo)", "starting_structure": "a calculated one from the Alexandria database"}, "values": {"magnetic_order": "antiferromagnetic", "kind_of_order_is_decided_in_this_method": true, "net_moment_μB_per_formula_unit": 0.0, "site_moments_μB": {"Mo2": [0.99, -0.99], "Mo1": [0.46, -0.46], "Mo3": [0.5, -0.5], "O6": [0.03, -0.03], "O4": [0.03, -0.03]}, "list_of_orders": [{"order": "the ground state's order (spins opposed in none of the Mo2–Mo3 pairs at 4.16 Å, all of the Mo1–Mo2 pairs at 4.21 Å and none of the Mo1–Mo3 pairs at 4.21 Å)", "energy_meV_per_magnetic_atom": -47}, {"order": "spins opposed in none of the Mo2–Mo3 pairs at 4.16 Å, all of the Mo1–Mo2 pairs at 4.21 Å and all of the Mo1–Mo3 pairs at 4.21 Å", "energy_meV_per_magnetic_atom": -45}, {"order": "spins opposed in half of the Mo2–Mo3 pairs at 4.16 Å, all of the Mo1–Mo2 pairs at 4.21 Å and half of the Mo1–Mo3 pairs at 4.21 Å", "energy_meV_per_magnetic_atom": -38}, {"order": "spins opposed in all of the Mo2–Mo3 pairs at 4.16 Å, all of the Mo1–Mo2 pairs at 4.21 Å and all of the Mo1–Mo3 pairs at 4.21 Å", "energy_meV_per_magnetic_atom": -30}, {"order": "parallel spins", "energy_meV_per_magnetic_atom": 0}]}, "ground_state": {"method": "r²SCAN+U", "program": "dft", "energy_above_hull_meV_per_atom": 53}, "notes_on_the_results": {"notes": ["By their coarse meshes of k-points, the list's energies can be several meV off.", "The crystal's structure is within 0.1 Å of space group I4/mmm.", "The crystal's relaxation began in space group Im-3m with 20 atoms in the primitive cell, and didn't keep that symmetry.", "Spins are parallel out to 4.16 Å, and opposed in all of the Mo2–Mo3 pairs at 5.95 Å and in all of the Mo2–Mo2 pairs at 7.26 Å. That leaves out the Mo atoms with smaller moments. The spins form alternating (001) layers, 4.2 Å apart. In the usual cubic axes of the undistorted crystal, they are (100) layers. The pairs that O bridges at over 140° are Mo–O–Mo at 4.16 Å (180°) and 4.21 Å (180°), all parallel; and Mo–O–Mo at 4.20 Å (180°), all opposed.", "This is the lowest state found from 15 collinear starts. The list's distances and energies, per magnetic atom, are from rougher runs with fewer k-points, on the structure relaxed from parallel spins. With the two compared states relaxed and with the full k-points, this state lies 48 meV per magnetic atom below parallel spins. The list leaves out further states, from −30 up. The atoms that count as magnetic here are 2/3 of the Mo.", "The electrons with a U may settle in several states, and this is the lowest that a search found in this cell. The orbitals with a U have less symmetry than the starting structure, and the atoms were free to follow. A run that starts from free atoms' orbitals, with high parallel spins, ends instead in a metal. That lies 4 meV per atom above the lowest state that a search of the orbitals finds, with both on a starting guess that a learned potential had relaxed and DFT hadn't."]}}